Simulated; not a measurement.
{"formula": "Na2CaZnAs2", "space_group": "Pmc2_1", "property": "refractive index and optical absorption", "method": {"name": "r²SCAN by independent particles, moved to HSE06's gap, without excitons, local fields, phonons or spin–orbit coupling", "program": "dft", "known_error": "In our tests on 54 crystals with direct gaps over 1.2 eV, it missed the refractive index measured below the gap by 3% on average, while Abbe numbers were about a quarter too high, and absorption near the edge was often only half the measured."}, "caution": "Some of these results are doubtful; see the notes after them.", "structure": {"cell": {"a": 4.299, "b": 8.375, "c": 7.299}, "sites": [["Na", "2a", 0, 0.1624, 0], ["Na", "2b", 0.5, 0.0844, 0.3259], ["Ca", "2a", 0, 0.4469, 0.3575], ["Zn", "2b", 0.5, 0.3176, 0.7004], ["As", "2a", 0, 0.1727, 0.6104], ["As", "2b", 0.5, 0.3846, 0.0696]], "relaxed_in": "r²SCAN", "starting_structure": "a calculated one from the Alexandria database"}, "values": {"refractive_index_at_long_wavelengths": 3.01, "electronic_permittivity": 9.09, "refractive_index_at_589_nm": 3.49, "refractive_index_at_589_nm_by_polarisation": {"along a": 3.62, "along b": 3.39, "along c": 3.47}, "birefringence_at_long_wavelengths": 0.096, "birefringence_at_589_nm": 0.229, "abbe_number": null, "onset_of_direct_absorption_at_1_per_μm_eV": 1.08, "onset_above_band_gap_eV": 0.12, "onset_of_direct_absorption_at_10_per_μm_eV": 2.41, "direct_absorption_at_589_nm_per_μm": 6.4, "efficiency_of_an_ideal_solar_cell_0.5_μm_thick_by_direct_absorption_percent": 26.9}, "ground_state": {"method": "r²SCAN", "program": "dft", "energy_above_hull_meV_per_atom": 0, "magnetic_order": "none"}, "notes_on_the_results": {"notes": ["Every transition is moved up by 0.23 eV, which makes the least direct gap 0.96 eV, as in HSE06. That is also its band gap.", "The transition across r²SCAN's least direct gap, at Γ, is allowed: its Kane energy 2|p|²/m is 1.58 eV, as a mean over polarisations (4.7 along a, 0.00 along b and 0.00 along c). Another strong transition lies only 0.04 eV higher, and isn't counted.", "Some polarisation reaches 1 per μm at 1.02 eV, and at 1.28 eV all of them do, a spread of 0.26 eV. By axis, it is first reached at 1.02 eV along a, 1.28 eV along b and 1.03 eV along c.", "Up to 8 eV, the mean ε₂, smoothed by 0.1 eV, has a peak of 14 at 4.1 eV.", "Light of 589 nm lies above the direct gap, so the index there is the real part of a complex one, which we haven't tested and which can change fast with the wavelength. The mean index rises by 0.5095 from 656 to 486 nm, for an Abbe number of 4.9, which doesn't count, since the crystal absorbs at or near those wavelengths.", "Sunlight (AM1.5G) offers 50.7 mA/cm² above the band gap of 0.96 eV, of which a film 500 nm thick on a mirror, with no reflection at its front, absorbs 44.1. With only the radiative loss of a perfect absorber with that gap, a film's efficiency would be 26.9%.", "Spin–orbit coupling, which is left out, narrows the band gap by 0.07 eV, and may move the onsets by as much.", "The onsets share the error of HSE06's gap. In our tests on 27 semiconductors to which it gave under 1 eV, HSE06 missed the measured gap by 0.2 eV on average.", "The remaining notes are on the crystal's structure and ground state.", "At its size, the gap in r²SCAN is typically 20 to 40% too narrow, by our tests, and can be under half the real one."]}, "run_times": {"this_property": ["HSE06 single point with band energies (12 atoms, 72 k-points, bands at 2 k-points): 22 s on 16 vCPUs (AMD EPYC).", "r²SCAN single point with independent-particle optics (12 atoms, 144 k-points, 72-point k-mesh for the optics, 130 bands, k·p interpolation between the k-points): 1.8 min on 4 vCPUs (Intel Xeon).", "r²SCAN single point with independent-particle optics (12 atoms, 144 k-points, 1 k-point for the optics, 28 empty bands): 63 s on 4 vCPUs (Intel Xeon).", "Together these used 17 vCPU-minutes."]}}